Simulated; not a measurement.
{"formula": "BPO4", "space_group": "I-4", "property": "elastic stiffness", "method": {"name": "r²SCAN, from the stresses under strains of about 1% with the atoms relaxed, at 0 K", "program": "dft", "known_error": "In our tests of r²SCAN on semiconductors and insulators without moments, the bulk modulus was typically 6% from the measured one (167 crystals), and the shear modulus 4%, mostly too high (57)."}, "notes": ["The constants are the independent ones, in Voigt's notation, with x along a and y in the plane of a and b.", "The first three moduli are a polycrystal's, as Hill's means of Reuss's and Voigt's bounds, and they give the sound speeds and the Debye temperature. The hydrostatic bulk modulus is a single crystal's, in the limit of zero pressure. The minimum conductivity is Cahill's estimate of what vibrations alone would carry in the same solid fully disordered, at high temperature, and isn't the crystal's.", "An elastically stable crystal can still have unstable vibrations.", "The remaining notes are on the crystal's structure and ground state.", "The gap in r²SCAN is typically 20 to 30% too narrow, by our tests."], "values": {"bulk_modulus_GPa": 64.4, "shear_modulus_GPa": 66.1, "young_modulus_GPa": 148, "poisson_ratio": 0.12, "elastically_stable": true, "elastic_constants_GPa": {"C11": 159, "C12": -38.8, "C13": 50.9, "C33": 178, "C44": 71.2, "C66": 61.3, "C16": 0.1}, "density_g_per_cm3": 2.79, "hydrostatic_bulk_modulus_GPa": 59.6, "bulk_modulus_bounds_GPa": [59.6, 69.2], "shear_modulus_bounds_GPa": [62.5, 69.7], "universal_anisotropy_index": 0.74, "bulk_over_shear_modulus": 0.98, "young_moduli_along_x_y_z_GPa": [125, 125, 135], "linear_compressibilities_along_x_y_z_per_TPa": [7.81, 7.81, 1.15], "longitudinal_sound_speed_km_per_s": 7.4, "transverse_sound_speed_km_per_s": 4.87, "mean_sound_speed_km_per_s": 5.33, "debye_temperature_K": 725, "minimum_lattice_thermal_conductivity_W_per_m_K": 2.0}, "measured": ["The measured bulk modulus is 56 ± 3 GPa, from lattice parameters under pressure (quoted by Cairns and Goodwin, Physical Chemistry Chemical Physics, 2015).", "Crystals usually soften as they warm, so a modulus that is measured at room temperature tends to lie below the true one at 0 K.", "Measured: density 2.802 g/cm³ (high-cristobalite type, X-ray density).", "Measured: density 2.76 g/cm³ (high-cristobalite type, flotation)."], "structure": {"cell": {"a": 4.352, "c": 6.659}, "sites": [["B", "2a", 0, 0, 0], ["P", "2c", 0, 0.5, 0.25], ["O", "8g", 0.1387, 0.2414, 0.1231]], "relaxed_in": "r²SCAN", "starting_structure": "a measured one from the Crystallography Open Database"}, "ground_state": {"method": "r²SCAN", "program": "dft", "energy_above_hull_meV_per_atom": 0, "magnetic_order": "none"}, "run_times": {"this_property": ["r²SCAN relaxation in a fixed cell for the elastic constants, 3 runs (6 atoms, 300 k-points): from 4 s (1 step) to 38 s (6 steps) on 4 vCPUs, summing to 79 s.", "r²SCAN relaxation in a fixed cell for the elastic constants, 2 runs (6 atoms, 300 k-points): 20 s (5 steps) and 24 s (6 steps) on 16 vCPUs (Intel Xeon).", "Together these used 17 vCPU-minutes."]}}